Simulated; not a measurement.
{"formula": "BeCdSn2As4", "space_group": "I-4", "property": "shifts of the vibrations at Γ with pressure", "method": {"name": "harmonic modes at Γ, from force constants by displacements in r²SCAN+rVV10, in cells with 2% less and more volume, with the shape and atoms relaxed", "program": "The DFT code, with our own scripts for the modes and their slopes", "known_error": "In our tests on 14 insulators without moments, half of 62 measured slopes, all under 10 cm⁻¹ per GPa, were met within 0.4, and nine in ten within 1.1."}, "notes": ["A Grüneisen parameter is −d ln ν/d ln V, and a slope is that times the frequency over the bulk modulus, both at zero pressure and 0 K.", "In our tests, two codes' Grüneisen parameters differed by up to 0.15 for lines above 170 cm⁻¹, and mostly by up to 0.4 for those from 90 to 150, and none under 90 was compared. For a line near 90 cm⁻¹ that pressure softens fast, they were −5.9 and −4.4.", "Polar modes are taken at their transverse frequencies.", "The values leave out spin–orbit coupling.", "The remaining notes are on the crystal's structure and ground state.", "With spin–orbit coupling a gap in r²SCAN+rVV10 is usually too narrow, so it needn't be nearer the real one than the gap without."], "caution": "The crystal's structure or ground state is in some doubt; see the notes after the results.", "structure": {"cell": {"a": 5.817, "c": 11.733}, "sites": [["Be", "2a", 0, 0, 0], ["Cd", "2c", 0, 0.5, 0.25], ["Sn", "2b", 0, 0, 0.5], ["Sn", "2d", 0, 0.5, 0.75], ["As", "8g", 0.2238, 0.2248, 0.8854]], "relaxed_in": "r²SCAN+rVV10", "starting_structure": "a calculated one from the Open Quantum Materials Database"}, "values": {"highest_mode_slope_cm-1_per_GPa": 14.1, "highest_mode_gruneisen_parameter": 1.86, "least_gruneisen_parameter_of_modes_from_50_cm-1": -1.5, "modes": [{"frequency_cm-1": 61, "symmetry": "E", "allowed_in": "Raman and infrared", "gruneisen_parameter": -1.5, "slope_cm-1_per_GPa": -1.5, "kinetic_energy_and_motion": "As 37%, Sn 31%, Cd 30%"}, {"frequency_cm-1": 72, "symmetry": "B", "allowed_in": "Raman and infrared", "gruneisen_parameter": 0.1, "slope_cm-1_per_GPa": 0.1, "kinetic_energy_and_motion": "Cd 47%, Sn 27%, As 26%"}, {"frequency_cm-1": 94, "symmetry": "E", "allowed_in": "Raman and infrared", "gruneisen_parameter": -0.1, "slope_cm-1_per_GPa": -0.2, "kinetic_energy_and_motion": "Sn 42%, As 36%, Cd 20%"}, {"frequency_cm-1": 103, "symmetry": "B", "allowed_in": "Raman and infrared", "gruneisen_parameter": -0.3, "slope_cm-1_per_GPa": -0.5, "kinetic_energy_and_motion": "Sn 54%, As 41%"}, {"frequency_cm-1": 178, "symmetry": "A", "allowed_in": "Raman", "gruneisen_parameter": 1.37, "slope_cm-1_per_GPa": 3.8, "kinetic_energy_and_motion": "As 100%; stretches Sn–As"}, {"frequency_cm-1": 185, "symmetry": "E", "allowed_in": "Raman and infrared", "gruneisen_parameter": 1.23, "slope_cm-1_per_GPa": 3.6, "kinetic_energy_and_motion": "As 53%, Cd 27%, Sn 17%; stretches Cd–As"}, {"frequency_cm-1": 188, "symmetry": "A", "allowed_in": "Raman", "gruneisen_parameter": 1.11, "slope_cm-1_per_GPa": 3.3, "kinetic_energy_and_motion": "As 100%; turns BeAs₄ groups"}, {"frequency_cm-1": 199, "symmetry": "B", "allowed_in": "Raman and infrared", "gruneisen_parameter": 1.21, "slope_cm-1_per_GPa": 3.8, "kinetic_energy_and_motion": "As 41%, Sn 30%, Cd 27%; stretches Cd–As"}, {"frequency_cm-1": 204, "symmetry": "A", "allowed_in": "Raman", "gruneisen_parameter": 1.26, "slope_cm-1_per_GPa": 4.0, "kinetic_energy_and_motion": "As 100%"}, {"frequency_cm-1": 214, "symmetry": "B", "allowed_in": "Raman and infrared", "gruneisen_parameter": 1.2, "slope_cm-1_per_GPa": 4.0, "kinetic_energy_and_motion": "As 71%, Sn 25%; stretches Sn–As"}, {"frequency_cm-1": 215, "symmetry": "E", "allowed_in": "Raman and infrared", "gruneisen_parameter": 1.33, "slope_cm-1_per_GPa": 4.5, "kinetic_energy_and_motion": "As 59%, Sn 36%; stretches Sn–As"}, {"frequency_cm-1": 227, "symmetry": "E", "allowed_in": "Raman and infrared", "gruneisen_parameter": 1.22, "slope_cm-1_per_GPa": 4.3, "kinetic_energy_and_motion": "As 62%, Sn 37%; stretches Sn–As"}, {"frequency_cm-1": 240, "symmetry": "B", "allowed_in": "Raman and infrared", "gruneisen_parameter": 1.32, "slope_cm-1_per_GPa": 5.0, "kinetic_energy_and_motion": "As 68%, Sn 27%; bends BeAs₄ groups"}, {"frequency_cm-1": 443, "symmetry": "E", "allowed_in": "Raman and infrared", "gruneisen_parameter": 2.03, "slope_cm-1_per_GPa": 14.1, "kinetic_energy_and_motion": "Be 93%; stretches Be–As antisymmetrically"}, {"frequency_cm-1": 484, "symmetry": "B", "allowed_in": "Raman and infrared", "gruneisen_parameter": 1.86, "slope_cm-1_per_GPa": 14.1, "kinetic_energy_and_motion": "Be 92%; stretches Be–As antisymmetrically"}], "bulk_modulus_GPa": 64, "percent_change_of_axes_for_1_percent_of_volume": {"a": 0.35, "c": 0.3}}, "ground_state": {"method": "r²SCAN+rVV10", "program": "dft", "energy_above_hull_meV_per_atom": 22, "magnetic_order": "none"}, "notes_on_the_results": {"notes": ["A separate calculation of its harmonic spectrum, by frozen waves, found no imaginary mode at its own wavevectors.", "The remaining notes are on the crystal's structure and ground state.", "In r²SCAN+rVV10, a gap as narrow as this crystal's is often half the real one, or less."]}, "run_times": {"this_property": ["r²SCAN+rVV10 relaxation in a fixed cell, 5 runs (8 atoms, 200 k-points): from 9 s (1 step) to 15 s (3 steps) on 16 vCPUs (AMD EPYC), summing to 62 s.", "r²SCAN+rVV10 finite-difference Γ-point phonons with their ground state, 3 runs (8 atoms, 200 k-points): 72 s to 3.0 min each on 16 vCPUs, summing to 6.8 min.", "Together these used 2.1 vCPU-hours."]}}